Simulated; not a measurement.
{"formula": "LuAlO3", "space_group": "Pnma", "property": "Raman spectrum", "method": {"name": "harmonic modes at Γ, from force constants, Born charges and Raman tensors by perturbation theory in r²SCAN, with Placzek's formula for a powder's areas at 532 nm and 300 K, off resonance", "program": "The DFT code, with our own scripts for the modes, their symmetries and their areas", "known_error": "In our tests on 40 insulators, half of 110 measured Raman lines were met within 1.4%, and nine in ten within 7%; the line of largest area was the one that is measured strongest in 8 of 10 crystals (whose spectra we took from memory), and no efficiency was set against a measured one."}, "notes": ["Strongest means of largest area. Widths aren't calculated, and a narrow line may stand taller.", "Only a few kinds of bond are examined in naming a mode's motion, so it may also stretch others.", "The remaining notes are on the crystal's structure and ground state.", "The gap in r²SCAN is typically 20 to 30% too narrow, by our tests."], "caution": "Some of these results are doubtful; see the notes after them.", "structure": {"cell": {"a": 5.33, "b": 7.307, "c": 5.094}, "sites": [["Lu", "4c", 0.0632, 0.25, 0.484], ["Al", "4a", 0, 0, 0], ["O", "4c", 0.471, 0.25, 0.5971], ["O", "8d", 0.2007, 0.5504, 0.6992]], "relaxed_in": "r²SCAN", "starting_structure": "a calculated one from the Materials Project"}, "values": {"lines_allowed_by_symmetry": 24, "strongest_line_cm-1": 295, "strongest_line_percent_of_area": 14, "strongest_line_efficiency_1e-9_per_cm_per_sr": 12, "total_efficiency_1e-9_per_cm_per_sr": 83, "lines": [{"frequency_cm-1": 117, "symmetry": "B2g", "area_percent_of_strongest": 14, "kinetic_energy_and_motion": "Lu 98%"}, {"frequency_cm-1": 117, "symmetry": "Ag", "area_percent_of_strongest": 22, "kinetic_energy_and_motion": "Lu 98%"}, {"frequency_cm-1": 136, "symmetry": "B3g", "area_percent_of_strongest": 20, "kinetic_energy_and_motion": "Lu 98%"}, {"frequency_cm-1": 144, "symmetry": "Ag", "area_percent_of_strongest": 29, "kinetic_energy_and_motion": "Lu 95%"}, {"frequency_cm-1": 163, "symmetry": "B2g", "area_percent_of_strongest": 8, "kinetic_energy_and_motion": "Lu 99%"}, {"frequency_cm-1": 165, "symmetry": "B1g", "area_percent_of_strongest": 2, "kinetic_energy_and_motion": "Lu 94%"}, {"frequency_cm-1": 291, "symmetry": "B1g", "area_percent_of_strongest": 90, "kinetic_energy_and_motion": "O 99%"}, {"frequency_cm-1": 295, "symmetry": "Ag", "area_percent_of_strongest": 100, "kinetic_energy_and_motion": "O 94%"}, {"frequency_cm-1": 334, "symmetry": "B2g", "area_percent_of_strongest": 95, "kinetic_energy_and_motion": "O 99%"}, {"frequency_cm-1": 367, "symmetry": "Ag", "area_percent_of_strongest": 83, "kinetic_energy_and_motion": "O 100%"}, {"frequency_cm-1": 392, "symmetry": "B3g", "area_percent_of_strongest": "<1", "kinetic_energy_and_motion": "O 98%"}, {"frequency_cm-1": 398, "symmetry": "B1g", "area_percent_of_strongest": 33, "kinetic_energy_and_motion": "O 98%"}, {"frequency_cm-1": 420, "symmetry": "B2g", "area_percent_of_strongest": 21, "kinetic_energy_and_motion": "O 99%"}, {"frequency_cm-1": 441, "symmetry": "Ag", "area_percent_of_strongest": 33, "kinetic_energy_and_motion": "O 98%"}, {"frequency_cm-1": 464, "symmetry": "B1g", "area_percent_of_strongest": 6, "kinetic_energy_and_motion": "O 100%; stretches Al–O"}, {"frequency_cm-1": 468, "symmetry": "Ag", "area_percent_of_strongest": 11, "kinetic_energy_and_motion": "O 100%; stretches Al–O"}, {"frequency_cm-1": 468, "symmetry": "B3g", "area_percent_of_strongest": 4, "kinetic_energy_and_motion": "O 100%; stretches Al–O"}, {"frequency_cm-1": 546, "symmetry": "B3g", "area_percent_of_strongest": 36, "kinetic_energy_and_motion": "O 100%"}, {"frequency_cm-1": 562, "symmetry": "B2g", "area_percent_of_strongest": 2, "kinetic_energy_and_motion": "O 100%"}, {"frequency_cm-1": 567, "symmetry": "Ag", "area_percent_of_strongest": 80, "kinetic_energy_and_motion": "O 100%"}, {"frequency_cm-1": 600, "symmetry": "B2g", "area_percent_of_strongest": 1, "kinetic_energy_and_motion": "O 100%"}, {"frequency_cm-1": 673, "symmetry": "B1g", "area_percent_of_strongest": 2, "kinetic_energy_and_motion": "O 98%; stretches Al–O"}, {"frequency_cm-1": 697, "symmetry": "B2g", "area_percent_of_strongest": 1, "kinetic_energy_and_motion": "O 100%; stretches Al–O"}, {"frequency_cm-1": 728, "symmetry": "B3g", "area_percent_of_strongest": "<1", "kinetic_energy_and_motion": "O 100%; stretches Al–O"}], "optical_modes_by_where_symmetry_allows_them": {"Raman": "7Ag + 5B1g + 7B2g + 5B3g", "infrared": "9B1u + 7B2u + 9B3u", "neither Raman nor infrared": "8Au"}, "mean_electronic_permittivity": 3.82}, "ground_state": {"method": "r²SCAN", "program": "dft", "energy_above_hull_meV_per_atom": 8, "magnetic_order": "none"}, "notes_on_the_results": {"notes": ["The line at 334 cm⁻¹ is 95% as strong as the strongest, so a small error could make them change places.", "In the vibration at 295 cm⁻¹, with the largest move of an atom taken as 0.1 Å, the first-order changes of length include −0.01 to +0.02 Å for Al–O (1.90 to 1.93 Å long) and −0.10 to +0.08 Å for Lu–O (2.19 to 2.56 Å long, and changing most at 2.41).", "For the three strongest lines, the sites with at least 15% of the kinetic energy are: O2 (82%) in the Ag line at 295 cm⁻¹; O2 (60%) and O1 (39%) in the B2g line at 334 cm⁻¹; O2 (99%) in the B1g line at 291 cm⁻¹. An element's sites are numbered in the structure's order.", "A separate calculation of its harmonic spectrum, by frozen waves, found no imaginary mode at its own wavevectors.", "The remaining notes are on the crystal's structure and ground state.", "Learned potentials relaxed some other structures of this formula and put them higher, and DFT didn't calculate them, so one may still be lower."]}, "run_times": {"this_property": ["r²SCAN DFPT Γ-point phonons, permittivity and Born charges with their ground state (20 atoms, 54 k-points, further k-points of its own for the field's response): 72 s on 4 vCPUs (AMD EPYC 9R45).", "r²SCAN DFPT Raman tensors and χ⁽²⁾ with their ground state (20 atoms, 3×3×3 k-mesh, 48-point k-mesh for the density and further k-points of its own for the field's response): 44 s on 16 vCPUs (AMD EPYC).", "Together these used 17 vCPU-minutes."]}}